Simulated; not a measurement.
{"formula": "Zn2TeSe", "space_group": "R3m", "property": "point defect", "of": {"defect": "interstitial Se"}, "method": {"name": "HSE06 supercell at one k-point, with the atoms held where r²SCAN+rVV10 left them after a search in PBEsol, and corrected for its size", "program": "VASP 6.6.1, with our DFT code for the band gap and the permittivities, and pydefect 0.10.1 for the correction", "known_error": "This sort of defect wasn't checked systematically, but donors' levels deeper than 0.1 eV were 0.3 eV from measured ones on average, and anion vacancies' 0.5 eV."}, "notes": ["Charges from +2 to −2 were calculated, in a supercell of 48 atoms whose images lie 11.0 Å apart. There, at one mean-value k-point, away from Γ, VASP relaxed 17 defect structures with PBEsol, and then, with r²SCAN+rVV10, the best at each charge that the defect held. A relaxation stops, often at its first step in the second functional, once it is predicted to gain under 4 meV more in the first or 8 meV in the second, and that gain is counted. One that runs out of steps may have up to 50 meV left. The size correction (after Kumagai and Oba) uses a static permittivity of 10.0 to 10.2 by axis.", "Only its likeliest places were calculated, so a lower one may have been missed. Only the nearest neighbours are listed, so longer bonds may be left out.", "The remaining notes are on the crystal's structure and ground state.", "Without spin–orbit coupling, a narrow gap in r²SCAN+rVV10 of a compound of Sb, Te, Hg or Tl can be too wide as well as too narrow.", "With spin–orbit coupling a gap in r²SCAN+rVV10 is usually too narrow, so it needn't be nearer the real one than the gap without."], "caution": "The crystal's structure or ground state is in some doubt; see the notes after the results.", "values": {"host_band_gap_eV": 1.55, "stable_charges": [0], "transition_levels": []}, "structure": {"cell": {"a": 4.151, "c": 20.311}, "sites": [["Zn", "3a", 0, 0, 0], ["Zn", "3a", 0, 0, 0.4894], ["Te", "3a", 0, 0, 0.6189], ["Se", "3a", 0, 0, 0.1201]], "relaxed_in": "r²SCAN+rVV10", "starting_structure": "a calculated one from the Materials Project"}, "ground_state": {"method": "r²SCAN+rVV10", "program": "our DFT code", "energy_above_hull_meV_per_atom": 31, "magnetic_order": "none"}, "notes_on_the_results": {"notes": ["VASP then ran HSE06 on four of the defect's structures and on the perfect cell, with the atoms held. Those are the states that were stable in r²SCAN or might become so, and the hybrid hasn't tested any other charge. The valence-band top is the perfect cell's highest level, moved by r²SCAN's step from its k-point to the true top, and the gap of 1.5 eV is HSE06's by our DFT code. These values leave out spin–orbit coupling, which narrows the ground state's gap by 0.26 eV.", "The defect is neutral at every Fermi level, with no level found in the gap. No positive state was found to be stable in the gap (though the crossing (+1/0) lies only 0.25 eV inside the valence band). No negative state was found to be stable in the gap.", "Counting from the valence-band top, the study from r²SCAN+rVV10's energies, in the same gap, has no level in the gap.", "At a charge of 0, it has 1 Zn at 2.31 Å and 1 Se at 2.42 Å, and one Se atom has moved 1.0 Å away from it.", "The remaining notes are on the crystal's structure and ground state.", "Another structure of this formula, one from Alexandria in space group I-42d, lies 17 meV per atom below the crystal."]}, "run_times": {"this_property": ["Our DFT code, r²SCAN single point, 2 runs (4 atoms): 4 s (108 k-points) and 7 s (392 k-points) on 4 vCPUs.", "Our DFT code, r²SCAN single point with band energies, 3 runs (4 atoms): from 5 s (108 k-points, bands at 68 k-points) to 9 s (108 k-points, bands at 3 k-points) on 4 vCPUs, summing to 19 s.", "Our DFT code, HSE06 single point (4 atoms, 196 k-points): 26 s on 16 vCPUs (Intel Xeon).", "Our DFT code, r²SCAN DFPT Γ-point phonons, permittivity and Born charges with their ground state (4 atoms, 256 k-points, 864-point k-mesh for the density and further k-points of its own for the field's response): 2.5 min on 4 vCPUs (Intel Xeon Platinum 8488C).", "pydefect, finite-size charge corrections, 19 runs: 2 to 4 s each on 4 vCPUs, summing to 47 s.", "Its runs, timed or not, include those on the perfect crystal, and the semilocal search for the defect's structures."]}}